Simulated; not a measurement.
{"formula": "GaAlO2", "space_group": "R-3m", "property": "plasma frequency and Fermi velocity", "method": {"name": "r²SCAN", "program": "The DFT code and BoltzTraP2 26.3.1", "known_error": "In our tests on 28 metals, its plasma frequencies missed the measured ones by 13% in the median and were mostly too high, most of all in the magnets Fe and FeSn, at 1.7 and 2.6 times the measured."}, "caution": "Some of these results are doubtful; see the notes after them.", "values": {"plasma_frequency_eV": null, "rms_fermi_velocity_1e5_m_per_s": null, "resistivity_times_mean_free_path_1e-16_ohm_m2": null}, "structure": {"cell": {"a": 2.801, "c": 18.183}, "sites": [["Ga", "3a", 0, 0, 0], ["Al", "3b", 0, 0, 0.5], ["O", "6c", 0, 0, 0.1128]], "relaxed_in": "r²SCAN", "starting_structure": "a calculated one from the Alexandria database"}, "ground_state": {"method": "r²SCAN", "program": "dft", "energy_above_hull_meV_per_atom": 97, "magnetic_order": "none"}, "notes_on_the_results": {"notes": ["BoltzTraP2 interpolated the bands from 9614 irreducible k-points. The sums over the Fermi surface are at 300 K, without spin–orbit coupling. The plasma frequency is Drude's, unscreened. All electrons are taken to have one mean free path λ, which isn't calculated. Correlations that make electrons heavier are left out. The figures below failed a check, so they are only a guide, and aren't given as values.", "The plasma frequency is 1.16 eV in the ab plane and 0.25 along c, with a root mean square of 0.95. The root-mean-square velocity is 5.54 × 10⁵ m/s.", "The resistivity times λ is 274 × 10⁻¹⁶ Ω m² in the ab plane and 2000 along c, with a harmonic mean of 384. A product of over 999 isn't given as a value, since it is only rough, and the k-mesh's noise can make it far too low.", "With under 0.02 states per eV and atom at the Fermi level the sums are unsure, since the k-meshes may miss or misjudge such small pockets of carriers.", "These figures aren't settled: between the two densest k-meshes that were used, the lowest, the middle and the highest plasma frequency differ by 0.03, 0.26 and 0.26 eV, and their root mean square by 22%.", "The remaining notes are on the crystal's structure and ground state.", "The ground state's bands, in r²SCAN, touch or overlap only slightly, and that functional can close a real gap."]}, "run_times": {"this_property": ["r²SCAN single point with band energies, 7 runs (4 atoms, 578 k-points): from 5 s (bands at 320 k-points) to 13 s (bands at 1,404 k-points) on 4 vCPUs (AMD EPYC), summing to 54 s.", "r²SCAN single point with band energies, 4 runs (4 atoms, 578 k-points): from 11 s (bands at 3,205 k-points) to 12 s (bands at 4,070 k-points) on 16 vCPUs (AMD EPYC), summing to 45 s.", "BoltzTraP2, band interpolation and Boltzmann transport, 3 runs (4 atoms, 2 bands): from 7 s (264 irreducible k-points) to 14 s (1,404 irreducible k-points) on 4 vCPUs (Intel Xeon), summing to 29 s.", "BoltzTraP2, band interpolation and Boltzmann transport, 2 runs (4 atoms, 2 bands): 59 s (4,070 irreducible k-points) and 7.2 min (9,614 irreducible k-points) on 32 vCPUs (Intel Xeon).", "Together these used 4.6 vCPU-hours."]}}